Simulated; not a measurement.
{"formula": "Ca6N3IBr2", "space_group": "P-3m1", "property": "effective masses", "method": {"name": "r²SCAN without spin–orbit coupling or phonons, as the bare bands' conductivity masses, averaged over each edge's carriers at 300 K", "program": "The DFT code and BoltzTraP2 26.3.1", "known_error": "We have no test on bands as narrow as its holes', whose masses depend strongly on the functional, and whose real carriers often hop as small polarons, while in our tests the electrons' masses of 12 semiconductors were 8% off HSE06's."}, "notes": ["A carrier's mass is the harmonic mean over directions.", "The distance to the next band is the least at one k-point, among the states within 0.1 eV of the edge.", "Spin–orbit coupling on its heavy atoms can change the masses markedly.", "Spin–orbit coupling splits a degenerate valence top, and can make the holes' density-of-states mass lighter.", "The remaining notes are on the crystal's structure and ground state.", "The gap in r²SCAN is typically 20 to 30% too narrow, by our tests.", "With spin–orbit coupling a gap in r²SCAN is usually too narrow, so it needn't be nearer the real one than the gap without."], "values": {"electron_mass_mₑ": 0.61, "electron_masses_by_direction_mₑ": {"in the ab plane": 0.58, "along c": 0.67}, "electron_density_of_states_mass_mₑ": 1.5, "effective_density_of_conduction_states_at_300_K_per_cm3": 4.4e+19, "conduction_bottom_at": "M", "distance_to_the_next_conduction_band_eV": 0.06, "hole_mass_mₑ": 4.9, "hole_masses_by_direction_mₑ": {"in the ab plane": 3.4, "along c": 46}, "hole_density_of_states_mass_mₑ": 6.5, "effective_density_of_valence_states_at_300_K_per_cm3": 4.1e+20, "valence_top_at": "Γ", "distance_to_the_next_valence_band_eV": 0.0}, "structure": {"cell": {"a": 3.738, "c": 20.975}, "sites": [["Ca", "2c", 0, 0, 0.268], ["Ca", "2d", "1/3", "2/3", 0.0575], ["Ca", "2d", "1/3", "2/3", 0.6171], ["N", "1a", 0, 0, 0], ["N", "2d", "1/3", "2/3", 0.3253], ["I", "1b", 0, 0, 0.5], ["Br", "2d", "1/3", "2/3", 0.8373]], "relaxed_in": "r²SCAN", "starting_structure": "a calculated one, made by putting other elements into a structure from the Materials Project or the Crystallography Open Database and relaxing it with the learned potential PET-OMat"}, "ground_state": {"method": "r²SCAN", "program": "dft", "energy_above_hull_meV_per_atom": 4, "magnetic_order": "none"}, "notes_on_the_results": {"notes": ["Two bands meet at the valence top, to within 5 meV."]}, "run_times": {"this_property": ["r²SCAN single point with band energies (12 atoms, 36 k-points, bands at 32 k-points): 8 s on 4 vCPUs (AMD EPYC).", "r²SCAN single point with band energies, 5 runs (12 atoms, 36 k-points): from 10 s (bands at 113 k-points) to 40 s (bands at 320 k-points) on 16 vCPUs (Intel Xeon), summing to 1.8 min.", "BoltzTraP2, band interpolation and Boltzmann transport (12 atoms, 9 bands, 438 irreducible k-points): 28 s on 4 vCPUs (AMD EPYC).", "Together these used 31 vCPU-minutes."]}}